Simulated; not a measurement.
{"formula": "AlP", "space_group": "F-43m", "property": "relaxed structure and ground state", "method": {"name": "PBEsol", "program": "VASP 6.6.1", "in_general": "The crystal is relaxed with density functional theory in VASP, a plane-wave PAW code, using PBEsol, a GGA functional, with spin. DFT starts from a learned potential's guess (PET-MAD or PET-OMat) where that lies near the starting structure, and from the starting structure too where the guess goes far. A few collinear magnetic orders are tried wherever a moment survives, and the relaxation keeps the starting symmetry unless such an order lowers it. All this is at 0 K, for perfectly ordered crystals, without zero-point energy, spin–orbit coupling, a Hubbard U or long-range dispersion forces. VASP gives the energies, forces and stresses, and our own optimiser moves the atoms and the cell, with the stress corrected for the finite cutoff."}, "values": {"volume_Å3_per_atom": 20.5, "density_g_per_cm3": 2.35, "formation_energy_eV_per_atom": -0.575, "band_gap_eV": 1.45, "least_direct_gap_eV": 3.14, "magnetic_order": "none"}, "structure": {"cell": {"a": 5.474}, "sites": [["Al", "4a", 0, 0, 0], ["P", "4c", 0.25, 0.25, 0.25]], "relaxed_in": "PBEsol", "starting_structure": "a measured one from the Crystallography Open Database", "before_relaxation": {"space_group": "F-43m", "cell": {"a": 5.451}, "sites": [["Al", "4a", 0, 0, 0], ["P", "4c", 0.25, 0.25, 0.25]]}}, "measured": ["Measured at an unlisted temperature: a = 5.451 Å (Wyckoff, Crystal Structures, volume 1, 1963; COD 9008831). That cell is probably in the old kX units, and so may be 0.2% too short. The relaxed volume is 1.3% larger."], "notes_on_the_results": {"notes": ["Relaxed AlP: space group F-43m, 2 atoms in the primitive cell, 20.50 Å³ per atom, 2.35 g/cm³", "Neighbours: Al has 4 P at 2.37 Å [AlP₄ tetrahedron]. P has 4 Al at 2.37 Å. The shortest Al–Al distance is 3.87 Å.", "Formation energy: −0.575 eV per atom, from fcc Al (space group Fm-3m) and black P (space group Cmce; measured enthalpies start from red P or else from white P, which lies higher).", "Magnetism: no moments survive from a start with parallel spins.", "Band gap (PBEsol): 1.45 eV, indirect, from Γ to X. The least direct gap is 3.14 eV, at Γ."]}, "run_times": {"this_calculation": ["The learned potential PET-MAD, first guess at the structure, which DFT may not use (2 atoms): 13 s on 4 vCPUs (AMD EPYC).", "VASP, PBEsol single point, 2 runs (2 atoms): 4 s (8×8×8 k-mesh) and 7 s (5×5×5 k-mesh, spin-polarised, light settings) on 16 vCPUs (AMD EPYC).", "The learned potential PET-OMat, finite-difference Hessian to precondition DFT's relaxation (2 atoms): 9 s on 4 vCPUs (AMD EPYC).", "VASP, PBEsol relaxation (2 atoms, 5×5×5 k-mesh, 3 steps): 8 s on 16 vCPUs (AMD EPYC).", "VASP, PBEsol single point with band energies (2 atoms, 6×6×6 k-mesh, bands at 121 k-points): 9 s on 16 vCPUs (Intel Xeon).", "Together these used 8.9 vCPU-minutes."]}}